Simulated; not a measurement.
{"formula": "CuFeCr4Se4S4", "space_group": "F-43m", "property": "lattice thermal conductivity", "of": {"temperature_K": 600}, "method": {"name": "the phonons' Boltzmann equation with three-phonon, four-phonon and isotope scattering but none by spins, and wave-like tunnelling between branches, on forces from r²SCAN", "program": "The DFT code, phono3py 4.13 and FourPhonon 1.3, with our own scripts for the force constants", "known_error": "In our test of r²SCAN near 300 K on 44 crystals that are bonded in three dimensions, it lay typically 13% above single crystals' measured values and 50% above polycrystals', and one in ten was off by a factor of 2. None of those was a metal or a magnet, or held hydrogen."}, "notes": ["Se and S are ordered here on sites with like surroundings, over which a real sample may mix them at random. The conductivity is the ordered model's. Scattering by disorder is left out, so the disordered alloy's may be several times lower, above all where it mixes unlike masses.", "The conductivity is a mean over directions, for the perfect lattice as it is at 0 K, whether or not that survives to this temperature.", "The force constants were fitted to the forces in 56 randomly displaced supercells, without the long-range forces of Born charges, for which the crystal's gap in r²SCAN is too narrow.", "The forces are those of the ferrimagnetic state that was calculated, at 0 K. Heat that the spins carry is left out, and so is their scattering of phonons. That scattering would lower the lattice's part, above all where the spins are disordered. In our test at 300 K, MnF₂, MnO and MnTe, and NiO and Fe₂O₃ with a U, came out at 0.7 to 1.4 times their measured conductivities, but Cr₂O₃ at 3.4 times.", "The strongest bonds set the cubic forces' share, which says little of a loosely held atom.", "The carriers' medians are weighted by the heat that each mode carries, and that of the free path needn't be the product of the other two. These medians follow whichever modes still carry the heat, so more scattering can raise them.", "Branches are counted from the lowest at each wavevector.", "The phonons' mesh has 729 wavevectors, and a listed mode's share of the heat is that of all its equivalent wavevectors together. The modes nearest Γ also stand for the longer waves that the mesh misses, so their shares, and those of the lowest frequencies, depend on the mesh.", "Tunnelling between branches is in the conductivity, and is left out of the shares of the heat and of the medians.", "The heat capacity and the diffusivity too are the vibrations' alone.", "Wavevectors q are in the reciprocal axes of the conventional cell.", "The remaining notes are on the crystal's structure and ground state.", "r²SCAN's large moments can open a gap in a chalcogenide or pnictide of Fe, Co or Ni that is really a metal, as FeSe is, though a real gap may also be over twice as wide.", "r²SCAN can choose the wrong magnetic order, or give one to a crystal that really has none."], "structure": {"cell": {"a": 10.198}, "sites": [["Cu", "4a", 0, 0, 0], ["Fe", "4c", 0.25, 0.25, 0.25], ["Cr", "16e", 0.6317, 0.6317, 0.6317], ["Se", "16e", 0.3833, 0.3833, 0.3833], ["S", "16e", 0.8662, 0.8662, 0.8662]], "relaxed_in": "r²SCAN", "starting_structure": "a calculated one from the Materials Project"}, "values": {"conductivity_W_per_m_K": 3.4, "isotopically_pure_conductivity_W_per_m_K": 3.4, "conductivity_in_100_nm_grains_W_per_m_K": 2.3, "frequency_below_which_heat_is_carried_in_100_nm_grains_cm-1": {"50%": 59, "90%": 117}, "percent_of_heat_by_the_lowest_three_branches_in_100_nm_grains": 86, "lattice_thermal_diffusivity_mm2_per_s": 1.6, "isochoric_heat_capacity_MJ_per_m3_K": 2.13, "heat_carriers": {"median_free_path_nm": 38, "median_speed_km_per_s": 2.7, "median_lifetime_ps": 12, "percent_of_heat_capacity_that_carries_half_the_heat": 0.68}, "frequency_below_which_heat_is_carried_cm-1": {"50%": 47, "90%": 88}, "percent_of_heat_by_frequency_cm-1": {"0 to 20": 10, "20 to 40": 32, "40 to 60": 23, "60 to 80": 22, "80 to 100": 3, "100 to 120": 3, "120 to 140": 3, "over 140": 3}, "percent_of_heat_by_branch": {"1": 34, "2": 36, "3": 20, "4": 1, "5": 0, "6": 0, "7 to 42": 9}, "modes_that_carry_the_most_heat": [{"branch": 3, "at": "q = (1/9, 1/9, 1/9)", "equivalent_wavevectors": 8, "frequency_cm-1": 34, "speed_km_per_s": 5.3, "lifetime_ps": 22, "percent_of_heat": 6.1}, {"branch": 1, "at": "q = (1/9, 1/9, 1/9)", "equivalent_wavevectors": 8, "frequency_cm-1": 17, "speed_km_per_s": 2.7, "lifetime_ps": 72, "percent_of_heat": 5.2}, {"branch": 2, "at": "q = (1/9, 1/9, 1/9)", "equivalent_wavevectors": 8, "frequency_cm-1": 17, "speed_km_per_s": 2.7, "lifetime_ps": 72, "percent_of_heat": 5.2}, {"branch": 2, "at": "q = (1/3, 1/9, 1/9)", "equivalent_wavevectors": 24, "frequency_cm-1": 34, "speed_km_per_s": 2.7, "lifetime_ps": 28, "percent_of_heat": 4.1}, {"branch": 3, "at": "q = (1/3, 1/9, 1/9)", "equivalent_wavevectors": 24, "frequency_cm-1": 61, "speed_km_per_s": 4.7, "lifetime_ps": 8.1, "percent_of_heat": 3.8}, {"branch": 1, "at": "q = (1/3, 1/9, 1/9)", "equivalent_wavevectors": 24, "frequency_cm-1": 34, "speed_km_per_s": 2.8, "lifetime_ps": 23, "percent_of_heat": 3.8}, {"branch": 2, "at": "q = (2/9, 2/9, 0)", "equivalent_wavevectors": 12, "frequency_cm-1": 30, "speed_km_per_s": 2.9, "lifetime_ps": 38, "percent_of_heat": 3.6}, {"branch": 1, "at": "q = (2/9, 2/9, 0)", "equivalent_wavevectors": 12, "frequency_cm-1": 27, "speed_km_per_s": 2.6, "lifetime_ps": 46, "percent_of_heat": 3.6}], "heat_capacity_weighted_anharmonic_linewidth_percent_of_frequency": 3.6, "that_linewidth_without_four_phonon_scattering_percent": 2.3, "cubic_forces_at_classical_thermal_displacements_percent_of_harmonic": 24, "four_phonon_percent_of_heat_carrying_phonons_scattering": 14, "tunnelling_percent_of_conductivity": 7}, "ground_state": {"method": "r²SCAN", "program": "dft", "energy_above_hull_meV_per_atom": 22, "magnetic_order": "ferrimagnetic"}, "notes_on_the_results": {"notes": ["The conductivity would be 17% higher without four-phonon scattering, and unchanged in the relaxation-time approximation.", "Our own correction for the longest sound waves, which phono3py's mesh samples poorly, gives 13% of the conductivity.", "The grains' walls are taken to scatter every phonon. The conductivity in grains includes 0.24 W/(m K) of tunnelling, which was calculated again with the walls' scattering added to the modes' widths.", "Tunnelling isn't calculated again for the mean values without four-phonon scattering and with one isotope of each element, but is held at 0.24 W/(m K).", "By the fitted force constants, the lowest optical mode at Γ is 103 cm⁻¹, with 84% of its kinetic energy on Cu and 10% on Se; and the lowest mode of the waves that double the cell, at L, is 62 cm⁻¹, moving the atoms mostly across the wavevector, with 46% of its kinetic energy on Se, 29% on Cr and 15% on S. A mode can be low because its atoms are heavy, so these shares needn't show which atom is held most loosely.", "A separate calculation of its harmonic spectrum, by frozen waves, found no imaginary mode at its own wavevectors."]}, "run_times": {"this_property": ["Drawing of randomly displaced supercells: 1 s on 4 vCPUs (AMD EPYC).", "r²SCAN single point, 60 runs (spin-polarised): from 39 s (42 atoms, 24 k-points) to 3.6 min (70 atoms, 50 k-points) on 16 vCPUs, summing to 94 min.", "phono3py and FourPhonon, phonon Boltzmann transport with three-phonon scattering and randomly sampled four-phonon processes, after a fit of force constants to given forces (14 atoms, 729 three-phonon q-points): 76 s on 16 vCPUs (AMD EPYC).", "Together these used 25 vCPU-hours."]}}